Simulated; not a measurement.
{"guest": "S", "face": "C54-TiSi₂(131)", "about": "S in place of Si, from the face inwards. That bears on whether it gathers at the face of a growing film of TiSi2, or is buried in it. The face was cut from the crystal with a = 4.81, b = 8.27, c = 8.54 Å, with Si and Ti outermost.", "method": "Plane-wave PAW DFT in VASP 6.6.1, with its usual datasets at 450 eV. rev-vdW-DF2 made the structures, from the proposals of the learned potential PET-MAD. RPBE, BEEF-vdW and r²SCAN+rVV10 are single points on those, with all lengths scaled to each one's own lattice. The face is an ideal one, in a small cell with no other defect, and energies are electronic unless they say otherwise. The slab is Ti20Si40, 9.8 Å thick with its lowest 18 atoms held, in a cell of 0.74 nm² by 23.3 Å. Its k-mesh is 3×2 shifted for structures and 4×4 shifted for energies, which are extrapolated from a Gaussian smearing of 0.2 eV, and have a dipole correction. The slab's runs have no spin, and each state was tested for a magnet from one start in rev-vdW-DF2. Against rev-vdW-DF2's, lengths are +0.7% in RPBE, -0.1% in BEEF-vdW, -0.4% in r²SCAN+rVV10. The guest is counted from H2S less H2, in the gas, and the atom that it replaces from solid Si, which needn't be in equilibrium with this compound.", "search": "One Si atom was replaced in each of 4 of its planes. At each site, PET-MAD relaxed 32 starts up to 1.5 Å off the site, and DFT the lowest one or two that stayed within 2.4 Å of it and left the other atoms on theirs. Any structure in which whole planes of the film had slid was set aside, even if lower, since these values are for the unfaulted film. The guest may be lower between the atoms, on top of the face, or where a neighbour has filled the site, none of which is sought here, and nor is any barrier.", "known_errors": ["Our check against measurements, mostly quoted ones, had only lone atoms in pure metals, with no halogen and only two on a lattice site. It added the interstitials' zero-point energies. For the deepest H's energy against the enthalpy of solution in the bulk, in 14 cases (H), rev-vdW-DF2 was off by a mean 0.11 eV (24% of their mean size), and by 21% in the changes between them, which met our mark. The first figure is 42% in RPBE, 52% in BEEF-vdW and 23% in r²SCAN+rVV10. For the face's state against the deepest, beside the enthalpy of segregation, in 15 cases (C, S, Si and H), rev-vdW-DF2 was off by a mean 0.29 eV (23% of their mean size), and by 56% in the changes between them, which missed our mark. The first figure is 25% in RPBE, 25% in BEEF-vdW and 30% in r²SCAN+rVV10. Those on a lattice site were off by 0.70 eV (50%) and 0.75 eV (79%), against measurements that we had marked beforehand as weak.", "In random samples, the differences between a case's states and tops moved by a mean 0.01 eV (1% of their mean size) and at most 0.10 eV, in 174 cases, with two more k-points each way in rev-vdW-DF2. Lone atoms' formation energies then moved by a mean 0.01 eV (1% of their mean size) and at most 0.14 eV, in 171 cases. The Bader charges' grid wasn't tested.", "Our DFT code, a second code with its own datasets, differed on the energies between states and tops by a mean 0.02 eV (1% of their mean size) and at most 0.14 eV, in 122 cases, and in r²SCAN+rVV10 by a mean 0.02 eV (1% of their mean size) and at most 0.15 eV, in 122 cases. It didn't repeat the formation energies.", "On lattice sites, a larger slab moved those differences in rev-vdW-DF2 by a mean 0.11 eV (13% of their mean size) and at most 0.53 eV, in 18 cases, and the formation energies by a mean 0.09 eV (5% of their mean size) and at most 0.59 eV, in 20 cases.", "Between the atoms, a larger slab moved those differences in rev-vdW-DF2 by a mean 0.08 eV (4% of their mean size) and at most 0.37 eV, in 9 cases, and the formation energies by a mean 0.05 eV (4% of their mean size) and at most 0.20 eV, in 9 cases.", "With three times the starts, on the same potential, 1 of 119 states and 1 of 15 tops were new or over 0.05 eV lower."], "sites": [{"site_under_the_outermost_atoms_Å": 0.0, "the_guest_lies": "in the site", "formation_energy_eV": {"rev-vdW-DF2": -1.62, "RPBE": -1.03, "BEEF-vdW": -1.4, "r²SCAN+rVV10": -1.55, "range": "0.59 eV, 42% of their mean size", "signs": "agree"}, "energy_over_that_at_4.6_Å_eV": {"rev-vdW-DF2": -1.2, "RPBE": -1.33, "BEEF-vdW": -1.37, "r²SCAN+rVV10": -1.3, "range": "0.17 eV, 13% of their mean size", "signs": "agree"}, "in_rev-vdW-DF2": {"move_off_the_site_Å": 0.24, "height_over_the_clean_face's_outermost_atoms_Å": 0.16, "nearest_neighbours_Å": {"Ti": [2.42, 2.56, 2.58, 2.76], "Si": [2.67]}, "bader_charge_e": -1.05, "largest_move_of_a_film_atom_Å": 0.24, "it_and_its_neighbours_Å": "S 0.00 0.00 0.16; Ti 0.56 2.22 -0.62; Ti 2.54 -0.11 -0.15; Ti -1.44 -2.01 -0.58; Si 1.25 -2.20 -0.67; Ti -1.44 0.55 -2.13"}}, {"site_under_the_outermost_atoms_Å": 0.5, "the_guest_lies": "in the site", "formation_energy_eV": {"rev-vdW-DF2": -0.98, "RPBE": -0.32, "BEEF-vdW": -0.67, "r²SCAN+rVV10": -0.82, "range": "0.66 eV, 95% of their mean size", "signs": "agree"}, "energy_over_that_at_4.6_Å_eV": {"rev-vdW-DF2": -0.57, "RPBE": -0.62, "BEEF-vdW": -0.64, "r²SCAN+rVV10": -0.57, "range": "0.07 eV, 12% of their mean size", "signs": "agree"}, "in_rev-vdW-DF2": {"move_off_the_site_Å": 0.15, "height_over_the_clean_face's_outermost_atoms_Å": -0.42, "nearest_neighbours_Å": {"Ti": [2.48, 2.49, 2.53, 2.82], "Si": [2.61, 2.62, 2.96]}, "bader_charge_e": -1.03, "largest_move_of_a_film_atom_Å": 0.2, "it_and_its_neighbours_Å": "S 0.00 0.00 -0.42; Ti -1.48 1.96 -0.13; Ti 0.52 -1.64 -2.23; Ti 2.52 0.04 -0.65; Si 1.28 2.24 -0.05; Si -0.99 -2.37 0.09; Ti -1.48 0.66 -2.73; Si 1.28 0.71 -2.99"}}, {"site_under_the_outermost_atoms_Å": 2.8, "the_guest_lies": "in the site", "formation_energy_eV": {"rev-vdW-DF2": -0.4, "RPBE": 0.34, "BEEF-vdW": 0.02, "r²SCAN+rVV10": -0.2, "range": "0.74 eV, 308% of their mean size", "signs": "differ"}, "energy_over_that_at_4.6_Å_eV": {"rev-vdW-DF2": 0.01, "RPBE": 0.04, "BEEF-vdW": 0.05, "r²SCAN+rVV10": 0.05, "range": "0.04 eV, of values near zero", "signs": "too near zero to tell"}, "in_rev-vdW-DF2": {"move_off_the_site_Å": 0.03, "height_over_the_clean_face's_outermost_atoms_Å": -2.81, "nearest_neighbours_Å": {"Ti": [2.47, 2.5, 2.55, 2.69, 2.76], "Si": [2.57, 2.66, 2.8, 2.91, 2.92]}, "bader_charge_e": -1.09, "largest_move_of_a_film_atom_Å": 0.23, "it_and_its_neighbours_Å": "S 0.00 0.00 -2.81; Ti 0.63 -1.65 -4.54; Ti -1.39 2.02 -2.33; Ti -1.38 -0.61 -0.76; Si 1.37 2.12 -2.31; Si -0.81 -2.49 -2.31; Ti 2.69 0.01 -2.82; Ti -1.37 0.65 -5.11; Si 1.26 -0.60 -0.38; Si 1.39 0.69 -5.27; Si -2.92 0.03 -2.92"}}, {"site_under_the_outermost_atoms_Å": 4.6, "the_guest_lies": "in the site", "formation_energy_eV": {"rev-vdW-DF2": -0.41, "RPBE": 0.3, "BEEF-vdW": -0.03, "r²SCAN+rVV10": -0.25, "range": "0.71 eV, 287% of their mean size", "signs": "differ"}, "in_rev-vdW-DF2": {"move_off_the_site_Å": 0.04, "height_over_the_clean_face's_outermost_atoms_Å": -4.55, "nearest_neighbours_Å": {"Ti": [2.47, 2.49, 2.64, 2.67, 2.73], "Si": [2.67, 2.68, 2.73, 2.92, 2.92]}, "bader_charge_e": -1.07, "largest_move_of_a_film_atom_Å": 0.17, "it_and_its_neighbours_Å": "S 0.00 0.00 -4.55; Ti 0.67 2.30 -5.15; Ti -1.37 -1.99 -5.14; Ti -1.39 -0.60 -2.38; Si -0.78 1.83 -2.76; Ti 2.67 -0.02 -4.60; Si 1.44 -2.16 -5.22; Ti -1.37 0.62 -6.83; Si 1.35 -0.68 -2.27; Si -2.92 0.02 -4.61; Si 1.37 0.67 -7.04"}}], "doubts": ["Some of these results are doubtful; see the notes after them."], "notes_on_the_results": {"doubts": ["The state at 0.5 Å may be a magnet, as its test with spin gave no usable energy."]}, "run_times": ["rev-vdW-DF2 single points on a crystal at several volumes in VASP, 2 runs (2 to 6 atoms): 395 to 784 s each on 16 vCPUs (AMD EPYC).", "RPBE single points on a crystal at several volumes in VASP, 2 runs (2 to 6 atoms): 23 to 281 s each on 16 vCPUs (AMD EPYC).", "BEEF-vdW single points on a crystal at several volumes in VASP, 2 runs (2 to 6 atoms): 395 to 917 s each on 16 vCPUs (AMD EPYC).", "r²SCAN+rVV10 single points on a crystal at several volumes in VASP, 2 runs (2 to 6 atoms): 367 to 1,004 s each on 16 vCPUs (AMD EPYC).", "a search with the learned potential PET-MAD, 5 runs (60 atoms): 41 to 65 s each on 16 vCPUs (AMD EPYC).", "rev-vdW-DF2 relaxation of a slab in VASP, with the learned potential PET-MAD choosing the steps, 9 runs (60 atoms): 592 to 1,807 s each on 16 vCPUs (AMD EPYC, Intel Xeon).", "rev-vdW-DF2 single point on a slab in VASP, with Bader's charges by critic2, 5 runs (60 atoms): 597 to 1,416 s each on 16 vCPUs (AMD EPYC, Intel Xeon).", "RPBE, BEEF-vdW and r²SCAN+rVV10 single points on a slab in VASP, 5 runs (60 atoms): 2,307 to 3,984 s each on 16 vCPUs (AMD EPYC, Intel Xeon).", "rev-vdW-DF2 test for spin in VASP, 5 runs (60 atoms): 734 to 4,756 s each on 16 vCPUs (AMD EPYC, Intel Xeon).", "rev-vdW-DF2 relaxation of a molecule, and its single points in four functionals, in VASP, 2 runs (2 to 3 atoms): 132 to 206 s each on 16 vCPUs (AMD EPYC)."]}